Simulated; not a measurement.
{"fragment": "Pt(CH3)(CO)2", "formula": "PtC3H3O2", "face": "Pt(111)", "about": "Part of a network of reactions for the thermal atomic layer deposition of Pt on itself. The slab was cut from the crystal at rev-vdW-DF2's lattice (a = 3.954 Å), and is 6.8 Å thick, with its lowest 50% of atoms held. In rev-vdW-DF2's tests of this slab with Cl, CO and an adatom, a finer k-mesh than the energies' moved an energy of adsorption by up to 0.02 eV (1.5%), a wider cell (where the site was the same) by 0.03 eV (1.7%), and more held layers by 0.04 eV (2.7%), where the percentages are of those energies' mean size.", "method": "Plane-wave PAW DFT. rev-vdW-DF2 made the structures and vibrations, from starts that learned potentials proposed, and r²SCAN+rVV10, optB88-vdW and RPBE are single points on those structures. optB88-vdW is close kin to rev-vdW-DF2, so their agreement shows little, and RPBE has no dispersion, so it binds large fragments too weakly. A star marks what is adsorbed. Each fragment is alone in its cell on a clean face, where a film that grows is crowded and rough. Energies are electronic, with no zero-point energy unless they say so. The slab is Pt76, with its lowest 38 atoms held, in a cell of 1.29 nm² by 25 Å, with a dipole correction. Its k-mesh is 2×2 shifted for structures and 3×3 shifted for energies, which are extrapolated from a Gaussian smearing of 0.2 eV. Each energy had a search for lower electronic states. rev-vdW-DF2's also tested for a magnet, and the other methods have spin only where it found one. Free molecules and solids were relaxed in rev-vdW-DF2 too, in cells and meshes of their own, and each method has one cutoff for them and the slab. Atoms count as bonded within 1.22 times the sum of their covalent radii plus 0.1 Å, and hollows of different stacking aren't told apart. Wavenumbers are with the slab held still, so by the reduced mass the stretch of a bond to one of its atoms is too low, by up to about half where that atom is much the lighter.", "search": "The learned potential PET-MAD relaxed 112 starts, which were made by docking it at random sites. It then tried 96 changes to the lowest. Another learned potential relaxed 144 more starts. DFT relaxed 5 of the proposed structures.", "known_errors": ["Against 9 binding energies of H, O and small molecules on Ru, Rh and Ir, derived from measurements, the mean absolute error was 0.33 eV (29% of the mean size) in rev-vdW-DF2, 0.49 (43%) in r²SCAN+rVV10, 0.33 (29%) in optB88-vdW and 0.29 (25%) in RPBE. In rev-vdW-DF2, all of them were too strong. RPBE's error is mostly that of NH₃ and two alkanes, which it binds too weakly or not at all. In rev-vdW-DF2, 7 differences between them of over 0.2 eV (0.61 on average) were 25% off, and 100% had the right sign. So rev-vdW-DF2 missed our pass mark (0.2 eV and 25%, with differences under 50% off and 85% right in sign). Trends between faces are barely tested. No measured case had a halogen, a precursor or a large ligand, or was on Mo or a compound.", "In all 26 whole reactions that were checked against tabulated enthalpies (of metal halides, carbonyls and RuO₄), all four methods put the way from the gaseous precursor to the film too far uphill, by a mean 1.6 to 1.9 eV a molecule (47% to 57% of the mean size). Their spread doesn't show this error, and how it's shared among the steps is unknown.", "A random 75 early fragments were searched again, about three times as hard and from another seed. In rev-vdW-DF2 that found a state over 0.1 eV lower (3% of a mean formation energy) in 6 of them, by at most 0.8 eV. The larger ones among them had had about 50 to 65 starts on PET-MAD, where later ones have 112."], "first_starts_that_became_something_else_on_PET-MAD": {"Pt(CH3)(CO)* + CO*": 26, "Pt(CO)2* + CH3*": 7, "Pt(CO)* + CH3* + CO*": 1}, "formation_energy_eV": {"reaction": "Pt(solid) + 3 CH4(g) + 2 H2O(g) → Pt(CH3)(CO)2* + 6.5 H2(g)", "rev-vdW-DF2": 3.09, "r²SCAN+rVV10": 3.24, "optB88-vdW": 2.97, "RPBE": 4.24, "range": "1.27 eV, 38% of their mean size (0.27 eV without RPBE)", "signs": "agree"}, "in_rev-vdW-DF2": {"bonded": "Pt to 3 Pt; C to 1 Pt; C to 3 Pt", "bonds_to_the_slab_Å": {"Pt1–Pt(s)": [2.73, 2.73, 2.86], "C6–Pt(s)": [2.05], "C8–Pt(s)": [2.04, 2.06, 2.1]}, "own_bonds_Å": {"Pt1–C2": 2.06, "C2–H3": 1.1, "C2–H4": 1.09, "C2–H5": 1.1, "Pt1–C6": 1.92, "C6–O7": 1.18, "Pt1–O9": 2.33, "C8–O9": 1.23}, "bader_charge_e": -0.15, "bader_charges_e": {"Pt1": 0.36, "C2": -0.12, "H3": 0.03, "H4": 0.03, "H5": 0.03, "C6": 0.92, "O7": -1.06, "C8": 0.69, "O9": -1.04}, "work_function_eV": {"clean": 5.95, "with_it": 5.82}, "d_band_centre_of_the_bonded_atoms_when_clean_eV": -2.18, "largest_move_of_a_slab_atom_Å": 0.2, "wavenumbers_cm-1": "38 62 68 81 92 109 133 191 226 236 344 385 414 440 458 521 547 713 789 1173 1375 1395 1487 1798 2928 3019 3065", "poses_and_their_eV_above_it_on_the_structures_mesh": [["Pt to 4 Pt; C to 1 Pt (×2)", -0.02], ["Pt to 4 Pt; C to 1 Pt (×2)", 0.0], ["Pt to 3 Pt; C to 1 Pt; C to 3 Pt", 0.0], ["Pt to 3 Pt; C to 1 Pt", 0.18]], "structure_Å": "Pt1 0.00 0.00 2.28; C2 -0.64 0.57 4.15; H3 0.10 0.14 4.85; H4 -1.64 0.20 4.37; H5 -0.60 1.67 4.17; C6 -1.17 -1.52 2.18; O7 -1.83 -2.20 2.89; C8 2.11 1.48 1.32; O9 1.83 1.41 2.52; Pt(s) -0.81 -1.76 0.17; Pt(s) -1.13 1.10 0.05; Pt(s) 1.55 -0.08 0.03; Pt(s) 3.79 1.65 0.18; Pt(s) 1.15 2.80 0.06"}, "notes_on_the_results": {"doubts": ["It has a ligand that touches its Pt only by another atom than the usual C, which is 2.75 Å away."]}, "run_times": ["a search for a fragment's poses with the learned potential PET-MAD (85 atoms): 900 s on 16 vCPUs (AMD EPYC).", "relaxations with a learned potential, and not DFT (85 atoms): 28 s on one shared H100.", "rev-vdW-DF2 relaxation of a slab, 6 runs (76 to 85 atoms): 85 to 383 s each on 16 vCPUs (AMD EPYC, Intel Xeon).", "rev-vdW-DF2 single point on a slab, with a search for lower electronic states, 4 runs (76 to 85 atoms): 26 to 1,433 s each on 16 vCPUs (AMD EPYC, Intel Xeon).", "r²SCAN+rVV10 single point on a slab, with a search for lower electronic states, 2 runs (76 to 85 atoms): 201 to 334 s each on 16 vCPUs (AMD EPYC, Intel Xeon).", "optB88-vdW single point on a slab, with a search for lower electronic states, 2 runs (76 to 85 atoms): 106 to 129 s each on 16 vCPUs (AMD EPYC, Intel Xeon).", "RPBE single point on a slab, with a search for lower electronic states, 2 runs (76 to 85 atoms): 88 to 94 s each on 16 vCPUs (Intel Xeon).", "rev-vdW-DF2 force constants of an adsorbate by finite differences in the DFT code, 2 runs (85 atoms): 977 to 2,461 s each on 16 vCPUs (Intel Xeon)."]}